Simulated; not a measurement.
{"formula": "FePt0.5Pd0.5", "space_group": "P4/mmm", "property": "random alloy", "of": {"alloy": "FePt1-xPdx", "x": 0.5}, "method": {"name": "r²SCAN on a special quasirandom cell of 64 atoms, at 0 K and without the entropy of mixing", "program": "The DFT code, and icet 4.0 for the arrangement", "known_error": "We have no test on such alloys, and in our tests on eight alloys of two metals, the mixing energy missed the measured or fitted one by 17 meV per atom on average, and by 48 in Cu–Au."}, "notes": ["The cell's spins were started in the ferromagnetic order that was found for FePt, but any on Pd as they lie in FePd. No other start was tried, so a lower state may exist, and a real alloy's spins may be disordered. The mixing energy is taken from each end member's own lowest state, which for FePd is ferromagnetic.", "In our tests on metals, r²SCAN made strong magnets' moments 14% too large on average, and gave moments to many that have no magnetic order, which can also shift a mixing energy.", "Spin–orbit coupling is left out, though it is strong on Pt, and can change or remove the moments, and with them the order and any gap.", "The distances are means over each shared site's 12 nearest atoms.", "r²SCAN puts the magnetic metals Cr, Fe and Co too low in energy beside many of their compounds, so one that has been made can seem unstable, most of all where that element is among its competing phases. In our tests, the formation energies of CoSb, Co₂P, Zr₂Co, HfCo₂, FeGe, FeSi and Cr₃Si lay about 0.1 to 0.2 eV per atom above measured ones, but those of Pt's alloys with Cr or Fe (CrPt₃, FePt, FePt₃ and Fe₃Pt) lay about as far below."], "structure": {"cell": {"a": 2.733, "c": 3.704}, "sites": [["Fe", "1a", 0, 0, 0], [{"Pt": 0.5, "Pd": 0.5}, "1d", 0.5, 0.5, 0.5]], "relaxed_in": "r²SCAN", "starting_structure": "one between the relaxed FePt and FePd, both begun in the structure of FePt, which is a measured one from the Crystallography Open Database"}, "values": {"mixing_energy_meV_per_atom": -8.7, "interaction_parameter_eV_per_shared_site": -0.069, "formation_energy_eV_per_atom": -0.238, "net_spin_moment_μB_per_atom": 1.78, "mean_sizes_of_spin_moments_in_atomic_spheres_μB": {"Fe": 3.29, "Pd": 0.39, "Pt": 0.44}, "density_g_per_cm3": 12.4, "volume_Å3_per_atom": 13.83, "volume_above_vegards_law_percent": 0.2, "mean_nearest_neighbour_distances_Å": {"Fe–Pt": 2.67, "Fe–Pd": 2.69, "Pt–Pt": 2.74, "Pt–Pd": 2.73, "Pd–Pd": 2.73}}, "ground_state": {"method": "r²SCAN", "program": "dft", "energy_above_hull_meV_per_atom": 2}, "notes_on_the_results": {"notes": ["Among measured and predicted phases the hull is of FePd2 (I4/mmm), FePt (P4/mmm) and Fe3Pt (Pm-3n), and lies 11 meV per atom below the end members in this structure, from which the mixing energy is taken.", "The mixing energy takes the end members on the cell's own k-points, and would be −8.5 meV per atom with them on their usual meshes. In our tests on small cells of metals, the k-points left errors of up to 4 meV per atom in the mixing energy.", "The structure is the supercell's average, in FePt's symmetry, and the atoms lie up to 0.13 Å from its sites. A learned potential took the relaxation's first steps, and DFT finished it.", "The formation energy is relative to ferromagnetic bcc Fe, fcc Pd (ferromagnetic in r²SCAN, unlike the real metal; the moments lower it by about 10 meV per atom) and fcc Pt.", "The Fe₃Pt on the hull lies 52 meV per atom below a measured form, which is in space group Pm-3m (COD 1523353).", "Another structure of this formula, one from Alexandria in space group Cmmm, lies 4 meV per atom below the crystal, which counts as a tie, and has nearly the same volume."]}, "run_times": {"this_property": ["r²SCAN single point, 26 runs: from 3 s (2 atoms, 294 k-points, spin-polarised) to 49 s (4 atoms, 1,296 k-points, spin-polarised, light settings) on 4 vCPUs, summing to 7.0 min.", "r²SCAN single point, 4 runs (spin-polarised): from 13 s (8 atoms, 648 k-points, light settings) to 55 s (2 atoms, 3,840 k-points) on 16 vCPUs, summing to 2.2 min.", "r²SCAN single point (8 atoms, 648 k-points, spin-polarised, light settings): 5 s on one H100 GPU.", "r²SCAN single point (64 atoms, 120 k-points, spin-polarised): 93 min on 32 vCPUs (Intel Xeon).", "r²SCAN relaxation, 8 runs (spin-polarised): from 15 s (4 atoms, 686 k-points, 2 steps) to 2.2 min (4 atoms, 640 k-points, 8 steps) on 4 vCPUs, summing to 6.2 min.", "r²SCAN relaxation, 7 runs (spin-polarised): from 25 s (2 atoms, 7,436 k-points, 5 steps) to 5.0 h (64 atoms, 48 k-points, 7 steps) on 16 vCPUs, summing to 5.1 h.", "r²SCAN single point with band energies, 2 runs (2 atoms, bands at 603 k-points, spin-polarised): 26 s (7,776 k-points) and 32 s (7,514 k-points) on 4 vCPUs.", "r²SCAN single point with density of states (2 atoms, 5,324 k-points, spin-polarised): 51 s on 4 vCPUs (Intel Xeon Platinum 8375C).", "r²SCAN+SOC single point with density of states (2 atoms, 5,324 k-points): 25 s on 16 vCPUs (Intel Xeon).", "The learned potential PET-OMat, first guess at the structure, which DFT may not use (2 atoms): 10 s on 4 vCPUs (Intel Xeon).", "The learned potential PET-OMat, relaxations of the shaken end members, with the choice of their supercell (64 atoms): 20 s on 4 vCPUs (Intel Xeon).", "icet and the learned potential PET-OMat, search for a special quasirandom structure, and its relaxation to start DFT from (64 atoms): 23 s on 4 vCPUs (Intel Xeon).", "Together these used 133 vCPU-hours and 5 s of an H100.", "Of these, the runs added for a random alloy's supercell (methods run: r²SCAN, a learned potential) used 132 vCPU-hours and 5 s of an H100.", "A calculation may also rest on runs that weren't added for it.", "Its runs, timed or not, include those on its pure end members."]}}